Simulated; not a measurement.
{"formula": "K3PS4", "space_group": "Pnma", "property": "lattice thermal conductivity", "of": {"temperature_K": 300}, "method": {"name": "the phonons' Boltzmann equation with three-phonon, four-phonon and isotope scattering, and wave-like tunnelling between branches, on forces from r²SCAN+rVV10", "program": "The DFT code, phono3py 4.13 and FourPhonon 1.3, with our own scripts for the force constants", "known_error": "In our test of r²SCAN near 300 K on 7 crystals with such strongly damped phonons, it was typically a factor of 1.4 from the measured value, and mostly too low."}, "notes": ["The conductivity is a mean over directions, for the perfect lattice as it is at 0 K, whether or not that survives to this temperature.", "The force constants were fitted to the forces in 46 randomly displaced supercells, with Born charges found by perturbation theory with r²SCAN.", "The strongest bonds set the cubic forces' share, which says little of a loosely held atom.", "The carriers' medians are weighted by the heat that each mode carries, and that of the free path needn't be the product of the other two. These medians follow whichever modes still carry the heat, so more scattering can raise them.", "Branches are counted from the lowest at each wavevector.", "The phonons' mesh has 175 wavevectors, and a listed mode's share of the heat is that of all its equivalent wavevectors together. The modes nearest Γ also stand for the longer waves that the mesh misses, so their shares, and those of the lowest frequencies, depend on the mesh. The four-phonon rates are sampled at random, so the lifetime and share of a mode that is scattered mostly that way can be far off.", "Tunnelling between branches is in the conductivity, and is left out of the shares of the heat and of the medians.", "An element's sites are numbered in the order in which the structure lists them.", "Wavevectors q are in the reciprocal axes of the conventional cell.", "The remaining notes are on the crystal's structure and ground state.", "The gap in r²SCAN+rVV10 is typically 20 to 30% too narrow, by our tests."], "caution": "Some of these results are doubtful; see the notes after them.", "structure": {"cell": {"a": 8.944, "b": 10.445, "c": 9.019}, "sites": [["K", "4c", 0.1468, 0.25, 0.0866], ["K", "8d", 0.0478, 0.5422, 0.2969], ["P", "4c", 0.2206, 0.25, 0.5205], ["S", "4c", 0.0122, 0.25, 0.4231], ["S", "4c", 0.1995, 0.25, 0.7464], ["S", "8d", 0.1677, 0.5879, 0.9579]], "relaxed_in": "r²SCAN+rVV10", "starting_structure": "a measured one from the Crystallography Open Database"}, "values": {"conductivity_W_per_m_K": 0.61, "conductivity_by_axis_W_per_m_K": {"a": 0.59, "b": 0.72, "c": 0.51}, "isotopically_pure_conductivity_W_per_m_K": 0.61, "conductivity_in_100_nm_grains_W_per_m_K": 0.56, "conductivity_by_axis_within_one_100_nm_grain_W_per_m_K": {"a": 0.53, "b": 0.67, "c": 0.47}, "frequency_below_which_heat_is_carried_in_100_nm_grains_cm-1": {"50%": 36, "90%": 108}, "percent_of_heat_by_the_lowest_three_branches_in_100_nm_grains": 60, "lattice_thermal_diffusivity_mm2_per_s": 0.43, "isochoric_heat_capacity_MJ_per_m3_K": 1.41, "heat_carriers": {"median_free_path_nm": 8.0, "median_speed_km_per_s": 2.0, "median_lifetime_ps": 4.0, "percent_of_heat_capacity_that_carries_half_the_heat": 0.61}, "frequency_below_which_heat_is_carried_cm-1": {"50%": 34, "90%": 102}, "percent_of_heat_by_frequency_cm-1": {"0 to 20": 19, "20 to 40": 42, "40 to 60": 13, "60 to 80": 9, "80 to 100": 6, "100 to 120": 4, "120 to 140": 3, "over 140": 4}, "percent_of_heat_by_branch": {"1": 23, "2": 22, "3": 20, "4": 3, "5": 2, "6": 1, "7 to 96": 29}, "modes_that_carry_the_most_heat": [{"branch": 1, "at": "q = (1/7, 0, 0)", "equivalent_wavevectors": 2, "frequency_cm-1": 12, "speed_km_per_s": 2.3, "lifetime_ps": 39, "percent_of_heat": 4.4}, {"branch": 3, "at": "q = (0, 1/5, 0)", "equivalent_wavevectors": 2, "frequency_cm-1": 26, "speed_km_per_s": 3.8, "lifetime_ps": 9.1, "percent_of_heat": 3.8}, {"branch": 3, "at": "q = (1/7, 0, 0)", "equivalent_wavevectors": 2, "frequency_cm-1": 23, "speed_km_per_s": 4.1, "lifetime_ps": 9.1, "percent_of_heat": 3.4}, {"branch": 3, "at": "q = (1/7, 0, 1/5)", "equivalent_wavevectors": 4, "frequency_cm-1": 36, "speed_km_per_s": 3.6, "lifetime_ps": 4.8, "percent_of_heat": 3.4}, {"branch": 2, "at": "q = (0, 0, 1/5)", "equivalent_wavevectors": 2, "frequency_cm-1": 17, "speed_km_per_s": 2.2, "lifetime_ps": 20, "percent_of_heat": 3.3}, {"branch": 2, "at": "q = (1/7, 1/5, 0)", "equivalent_wavevectors": 4, "frequency_cm-1": 19, "speed_km_per_s": 2.3, "lifetime_ps": 11, "percent_of_heat": 2.6}, {"branch": 3, "at": "q = (0, 0, 1/5)", "equivalent_wavevectors": 2, "frequency_cm-1": 29, "speed_km_per_s": 3.8, "lifetime_ps": 5.2, "percent_of_heat": 2.6}, {"branch": 3, "at": "q = (1/7, 1/5, 0)", "equivalent_wavevectors": 4, "frequency_cm-1": 35, "speed_km_per_s": 3.5, "lifetime_ps": 4.4, "percent_of_heat": 2.5}], "heat_capacity_weighted_anharmonic_linewidth_percent_of_frequency": 5.1, "cubic_forces_at_classical_thermal_displacements_percent_of_harmonic": 20, "four_phonon_percent_of_heat_carrying_phonons_scattering": 17, "tunnelling_percent_of_conductivity": 40}, "ground_state": {"method": "r²SCAN+rVV10", "program": "dft", "energy_above_hull_meV_per_atom": 0, "magnetic_order": "none"}, "notes_on_the_results": {"notes": ["The conductivity would be 16% higher without four-phonon scattering, and unchanged in the relaxation-time approximation.", "Our own correction for the longest sound waves, which phono3py's mesh samples poorly, gives 10% of the conductivity.", "The grains' walls are taken to scatter every phonon. The conductivity in grains includes 0.24 W/(m K) of tunnelling, which was calculated again with the walls' scattering added to the modes' widths. The values by axis within one grain include tunnelling.", "Tunnelling isn't calculated again for the mean values without four-phonon scattering and with one isotope of each element, but is held at 0.24 W/(m K).", "By the fitted force constants, the lowest optical mode at Γ is 42 cm⁻¹, moving the atoms mostly along b, with 74% of its kinetic energy on K (61% on K1 and 13% on K2) and 22% on S (20% on S3); and the lowest mode of the waves that double the cell, at q = (0, 0, 1/2), is 34 cm⁻¹, moving the atoms mostly along b, with 58% of its kinetic energy on K (36% on K1 and 22% on K2) and 36% on S (22% on S3). Under 40 cm⁻¹ the fit can be off by tens of cm⁻¹, and can hide a weak instability. A mode can be low because its atoms are heavy, so these shares needn't show which atom is held most loosely.", "At 300 K its phonons are strongly damped. Heat then also shifts their frequencies, which is left out, and can change the value by a third or more.", "A separate calculation of its harmonic spectrum, by frozen waves, found no imaginary mode at its own wavevectors.", "The remaining notes are on the crystal's structure and ground state.", "Learned potentials relaxed some other structures of this formula and put them higher, and DFT didn't calculate them, so one may still be lower."]}, "run_times": {"this_property": ["Drawing of randomly displaced supercells: 2 s on 4 vCPUs (AMD EPYC).", "r²SCAN+rVV10 single point, 50 runs: from 10 s (96 atoms, 4 k-points) to 86 s (160 atoms, 2×2×2 k-mesh) on 16 vCPUs (AMD EPYC), summing to 23 min.", "r²SCAN DFPT permittivity and Born charges with their ground state (32 atoms, 3×3×3 k-mesh, further k-points of its own for the field's response): 31 s on 16 vCPUs (AMD EPYC).", "phono3py and FourPhonon, phonon Boltzmann transport with three-phonon scattering and randomly sampled four-phonon processes, after a fit of force constants to given forces (32 atoms, 175 three-phonon q-points): 5.8 min on 16 vCPUs (AMD EPYC).", "Together these used 7.7 vCPU-hours."]}}